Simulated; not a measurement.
{"film": "CoSi2", "face": "CoSi₂(110)", "precursor": "Co(Me-amd)2", "co_reactants": ["SiH3N(CH3)2"], "abbreviations": {"HMe-amd": "N,N'-dimethylacetamidine, C4H10N2", "Me-amd": "N,N'-dimethylacetamidinate, C4H9N2"}, "about": "A calculated cycle of thermal atomic layer deposition (ALD), in growth on one face of the film itself, so it says nothing of nucleation on another material. Its values are calculated, and use a measurement only where they say so. The precursor and the process may never have been tried, and volatility wasn't calculated. * marks an adsorbed species, (g) a gas and (s) a solid. Formulas show which atoms are joined, and no multiple bonds.", "caveat": "In rev-vdW-DF2's tests of this slab with Cl, CO and an adatom, a finer k-mesh than the energies' moved an energy of adsorption by up to 0.03 eV (1.8%), a wider cell (where the site was the same) by 0.02 eV (1.3%), and more held layers by 0.03 eV (1.8%), where the percentages are of those energies' mean size.", "series": ["Thermal ALD on CoSi₂(110) with SiH3N(CH3)2, in which the metal's precursor changes", "Thermal ALD on CoSi₂(110) from Co(Me-amd)2, in which the co-reactant changes", "Thermal ALD from Co(Me-amd)2 and SiH3N(CH3)2, in which the film or its face changes"], "conditions": "Co(Me-amd)2 at 10 Pa for 2 s, then SiH3N(CH3)2 at 100 Pa for 10 s, each followed by 5 s in vacuum.", "method": {"slab": "The slab was cut from the crystal at rev-vdW-DF2's lattice (a = 5.349 Å), and is 7.6 Å thick, with its lowest 60% of atoms held and Co and Si outermost. In rev-vdW-DF2 its surface energy is 16% above that of the lowest face that was tried, (111), at chemical potentials midway between those of the film's equilibria with its two neighbouring solids.", "dft": "Plane-wave PAW DFT in our DFT code. Each adsorbed fragment and each step was calculated alone on a slab about 11 to 14 Å wide. Learned potentials proposed poses and paths, and rev-vdW-DF2 gave the structures and the adsorbates' harmonic vibrations. r²SCAN+rVV10, optB88-vdW and RPBE are single points on those. optB88-vdW is close kin to rev-vdW-DF2, so their agreement shows little. RPBE has no dispersion, and can leave a molecule unbound on those structures, which acts as a false barrier to its landing, so its kinetics means little for bulky precursors.", "network": "The steps were listed by rule: the loss of each ligand, the scissions of small fragments, chosen transfers of H and of ligands, and the ways to volatile products. A step outside that list may be faster. A metal complex or silane that any of our cycles doses is taken only in the pose in which it lands, even where a step makes it on the face. Some have a form that is lower by 0.2 to about 2 eV, so such a step can be far too slow. A larger ligand breaks down only by the one or two routes that a rough search with the learned potential PET-MAD found easiest, and takes H in one order. That choice matters: for one Ru precursor, adding other cycles' carbon fragments cut the growth 7 to 600 times, and the precursor's own deposition thousands of times.", "rates": "Harmonic transition-state theory, on the adsorbates' own modes less a saddle's lowest, with those under 50 cm⁻¹ raised to that, and ideal gases with their full entropy. There's no tunnelling, and equivalent paths count once. Diffusion and a molecule's landing in its adsorbed state are assumed to have no barrier. An atom joins or leaves a solid, with no barrier, as a bare adatom. On a flat face a lone one usually lies well above the solid, so the last ligand may leave more easily at a real step or island. A metal atom can also do so with one of the face's O, as at a kink, and in a further run with one halogen. Either can give etching, which may or may not be real. Where DFT's layers of a compound film's own elements, or of Al or Zn, gather into islands, atoms also pass straight between those and the solids, which can speed etching as well as growth, though a step's values are a lone adatom's. Other atoms first have to leave theirs.", "simulation": "Our own mean-field rate equations, with 15 sites a nm² and nothing fitted to measurements, ran from the clean face for up to 100 cycles. Residues can go on building up for thousands, so even a growth that isn't marked as still changing may later fall, or stop. By-products never return, one with a metal, Si or B but no C or H leaves no faster than its vapour pressure in that functional allows (where it isn't also a reactant, and the calculated solids and 100 Pa of O2 can make it up; RPBE's is often many powers of ten above the others', and can give false etching), and the face keeps its structure. In a cycle, residues stay on top and block the face, and a solid that their chemical potentials favour is only noted. The precursor was also run by itself, on the steps that all its cycles on this face share, and once more with its metal's carbides, nitrides, oxides and phosphides free to grow and one atomic layer of the film within reach. Any carbon of its own can also become graphite, with no barrier, in a third such run, and in no other. In those three its own O, and its N except on a nitride, are crowded as its other fragments are. No other solid has a surface of its own, so the model can miss the growth of an oxide that ends a real window. The cycles ended sooner only where they repeated exactly, or were very slow to integrate. Any others are marked as still changing if their deposit varied by over 5% plus 0.005 atoms a nm² in the last 30, unless they swing. A swing's mean can depend on the time steps. The metal and each calculated compound of the film's two elements can grow, with no barrier to nucleation or to mixing, though a bare metal atom reaches a compound only through its pure solid, and one atomic layer of the earlier film can react in each cycle, or in the whole of a reactant's run by itself. Many windows rest on that depth. Si or B that nothing takes up stays adsorbed, so its dose limits itself by assumption. Bare foreign adatoms that are under 1e-20 a site name no solid, unless the face also holds islands of them, or bare carbon chains.", "crowding": "A fragment's binding weakens as in DFT's layers of it, or of one with the same two or more atoms other than H, and steeply beyond the densest, which a small cell can make too sharp for a large ligand. Any other, and NH3, is raised by the layer's spreading pressure times its van der Waals footprint, and if it's volatile by at most its binding. Any attraction in DFT's layers is left out, unless single atoms gather into islands. A gas with a calculated vapour pressure counts as volatile above 1e-4 Pa, a sharp switch that can itself start or stop the growth. Only this cycle's own layers lend their curves, so another cycle on this face may crowd the same fragment differently. A molecule that may lie on top of the layer takes almost no room, so one that evaporates slowly can pile up past a layer. A metal complex's saddle is raised as its reactants are, and any other by the mean of its two sides. There are no hydrogen bonds between unlike species, so NH3 and H2O are hindered too much. In 5678 of our rev-vdW-DF2 calculations of a fragment or a saddle in a layer of another, made after this rule was chosen, the mean rise was 0.52 eV, and 0.80 eV by this rule, whose mean error was 0.50 eV (77% of the rises' mean size). 40% of those layers were of O, CO, Cl or F, and 75% on pure metals. A full layer can jam, since a step's products need their whole size in it, which can give a false lack of growth. Growth can be very sensitive to those sizes: making one residue 7% smaller cut one cycle's a hundredfold, and giving fragments that differ only in H their own sizes, in place of one, moved some onsets by over 200 K, in several functionals alike. The model also assumes that H crowds only H, that bare metal atoms crowd only each other, that a co-reactant's own O, N, halogen, Si, B, Al or Zn species crowd only each other (but for O beside a halide or oxide precursor), and that all the rest crowd each other. In DFT's layers those groups do crowd each other. The assumption stands in for a real layer's defects and for reactions on top of it, so the groups' amounts can add up to more than a real face holds. One further run has a single group. Where a layer was calculated in two cells, and its lone fragment binds more strongly in the wider one than in the narrower, that gain is left out, as is any smaller repulsion."}, "checks_against_measurements": ["This model missed our pass mark against published processes (70% of each outcome right, and temperatures within 50 K, better than guessing their median and 75% in order). So did an earlier version, whose cases guided its changes. It ran at its own doses, on flat faces, and is fitted to no case, but wasn't built blind to any. Growth counted, self-limited or not, at any temperature that the paper tried, unless one foreign solid stayed favoured. The figures are rev-vdW-DF2's. Its new cases are too few for a pass. Of 6 processes that grew the metal, it grew it in 3, but all of those are just old cases with one more dose. In 6 that grew an oxide or a nitride, it grew no metal, but nothing else either. For 7 precursors, its temperatures of decomposition were a mean 219 K from the published ones (42% of the absolute temperature; +162 K with its sign), or 120 K (23%; +40 K) if their carbon can become graphite, against 85 K for guessing their median. Many of the published ones are only upper bounds, and one is disputed. On the old cases, which are no test of the changes, it grew the metal in 19 of the 24 that did (RPBE in 4, and rev-vdW-DF2 in 2 if every adsorbate crowds every other), and wrongly in 3 of the 11 that didn't. It was off by 78 K (16%; +58 K) in 18 lowest reported temperatures of growth, against 47 K for guessing, and by 267 K (50%; +255 K) in 8 of decomposition, or 126 K (24%; +37 K) with graphite, against 86 K. Temperatures outside 50 to 650 °C count as those ends, and without graphite 9 of the 15 precursors didn't decompose below 650 °C. Most of the processes that grew the metal burn the ligands of Ru, Rh or Ir, and none confirms the model's growth from a chloride, or of a silicide or an aluminide.", "The model also missed our pass mark on published processes for Co, Cu, Ni, Pt, W and four nitrides, with no silicide or aluminide among them. They were listed beforehand, but the model was then changed after runs on closely related cycles, and a few weren't calculated. In rev-vdW-DF2 it grew the metal in 13 of 15 that did (7 if every adsorbate crowds every other, and 4 in RPBE), though two of those were only a Cu precursor's own decomposition. The count stayed at 13 until more of nitrogen's steps were added, which made it 14, but that came after these results had been seen, so the gain is no test. It grew the metal in just 2 of 12 more that had been set aside as poorer tests. It grew a conducting nitride in 2 of 10 that did, and only from 450 °C. Of 28 that gave an oxide, another nitride or nothing, it wrongly grew the conductor in 11 (4 with that crowding), and nothing in 14. With O₂ or O₃ as the only co-reactant, all 12 processes of Co, Cu, Ni and W really gave oxides, but it gave the metal in 7. It was off by a mean 122 K (23% of the absolute temperature; +89 K with its sign) in 11 lowest reported temperatures of growth, most of all on the nitrides, against 79 K for guessing their median. In 11 temperatures of decomposition, many only bounds and none on Cu or Ni, it was off by 264 K (51%; +264 K), or 135 K (26%; +84 K) with graphite, against 66 K. Those figures count as 650 °C the 2 that didn't grow below that, and the 7 that didn't decompose (1 with graphite).", "Against the tabulated enthalpies of 26 whole reactions of 12 precursors (halides, carbonyls and RuO₄), for each molecule of precursor, the mean absolute error was 1.57 eV (47% of the mean size) in rev-vdW-DF2, 1.59 (47%) in r²SCAN+rVV10, 1.94 (57%) in optB88-vdW and 1.76 (52%) in RPBE. Every one was too far uphill in every method, so the methods' spread doesn't show this error. VASP repeated three of them in all but RPBE, and was a further 0.05 to 0.36 eV uphill (2% to 13% of the error). In rev-vdW-DF2, 93 differences between them of over 0.3 eV (5.1 on average) were 15% off, and 95% had the right sign. So rev-vdW-DF2 missed our pass mark (0.5 eV and 15%). For 3 that burn two precursors' ligands, the mean absolute error was 5.53 eV (8.9% of the mean size) in rev-vdW-DF2, 4.46 (7.1%) in r²SCAN+rVV10, 5.67 (9.1%) in optB88-vdW and 4.88 (7.8%) in RPBE. So rev-vdW-DF2 missed our pass mark (the same).", "Against 15 barriers of small molecules on Ru, Rh, Ir and NiAl, derived from measurements (three are those of functionals that match molecular beams, one of them RPBE), the mean absolute error was 0.41 eV (46% of the mean size) in rev-vdW-DF2, 0.50 (55%) in r²SCAN+rVV10, 0.35 (39%) in optB88-vdW and 0.16 (18%) in RPBE. On average rev-vdW-DF2 put the 7 from the gas 0.56 eV (77%) too low, the 5 splittings on the surface 0.29 eV (31%) too low and the 3 recombinations 0.28 eV (22%) too high. In rev-vdW-DF2, 29 differences between them of over 0.2 eV (0.87 on average) were 58% off, and 86% had the right sign. So rev-vdW-DF2 missed our pass mark (0.2 eV and 25%, with differences under 50% off and 85% right in sign). RPBE met it. Trends between faces are barely tested. No measured case had a halogen, a precursor or a large ligand, or was on Mo or a silicide.", "Against 9 binding energies of H, O and small molecules on Ru, Rh and Ir, derived from measurements, the mean absolute error was 0.33 eV (29% of the mean size) in rev-vdW-DF2, 0.49 (43%) in r²SCAN+rVV10, 0.33 (29%) in optB88-vdW and 0.29 (25%) in RPBE. In rev-vdW-DF2, all of them were too strong. RPBE's error is mostly that of NH₃ and two alkanes, which it binds too weakly or not at all. In rev-vdW-DF2, 7 differences between them of over 0.2 eV (0.61 on average) were 25% off, and 100% had the right sign. So rev-vdW-DF2 missed our pass mark (0.2 eV and 25%, with differences under 50% off and 85% right in sign). Trends between faces are barely tested. No measured case had a halogen, a precursor or a large ligand, or was on Mo or a compound."], "this_network": {"fragments": 73, "steps": {"with a saddle": 109, "dropped, since a fragment of theirs falls apart by itself": 1}, "layers": 16}, "how_steps_are_given": "Each functional's list is the reaction energy and the barrier (electronic, in eV), and log10 of the rate constant per second at 200, 300 and 400 °C. All are for the bare face, and count from reactants that lie apart, so crowding changes them. A rate is the constant times each reactant's coverage, and a landing's is for one site at its dose's pressure. The bonds and the prefactor are rev-vdW-DF2's, and the prefactor goes with the electronic barrier at 300 °C. The lists of fastest steps rank only scissions, chosen transfers and desorption, and not additions or most other reverse steps, which may be faster.", "cycle": {"simulation": "rev-vdW-DF2's at 400 °C", "outcome": "no growth of CoSi2, with solid C favoured", "route": "A closed route for one unit of film, which doesn't run at any useful rate. It's pieced together from the commonest steps in any of that simulation's cycles, with a preference for taking up a co-reactant and for ordinary by-products.", "net": {"reaction": "Co(Me-amd)2(g) + 2 SiH3N(CH3)2(g) → CoSi2(s) + 2 CH3CHNCH3(g) + 2 CH3NCH2(g) + 2 HCN(g) + 5 H2(g)", "electronic energy, and free energy at 200, 300 and 400 °C with each gas at 1 bar, in eV": {"rev-vdW-DF2": [3.87, -2.04, -3.07, -4.11], "r²SCAN+rVV10": [4.79, -1.12, -2.15, -3.19], "optB88-vdW": [4.12, -1.79, -2.82, -3.86], "RPBE": [2.89, -3.02, -4.05, -5.09]}, "agreement": "The functionals agree on the sign at 300 °C, where they differ by up to 1.90 eV, or 63% of its mean size.", "by_other_methods": {"about": "Enthalpy at 298 K, partly from measurement. The gases and the solid's free atoms are in each method, in Gaussians, with rev-vdW-DF2's vibrations. The atoms condense by their elements' measured enthalpies of sublimation (CRC Handbook, 2000), and a compound forms from its elements in rev-vdW-DF2. It has no spin–orbit coupling, whose lowering of a heavy atom would put deposition further downhill. No rate or simulation uses it. Against the tabulated enthalpies of 12 reductions of gaseous halides and oxides by H₂, the mean absolute error was 0.46 eV (20% of the mean size) in ωB97M-V, 0.55 (23%) in ωB97M(2) and 0.35 (15%) in CCSD(T). So ωB97M-V missed our pass mark (0.5 eV and 15%). On the 26 reactions by which the slabs' methods were checked, the mean absolute error was 0.72 eV (21% of the mean size) in ωB97M-V, 0.85 (25%) in ωB97M(2) and 0.32 (9.4%) in CCSD(T). On the 3 that burn ligands, the mean absolute error was 1.68 eV (2.7% of the mean size) in ωB97M-V, 1.68 (2.7%) in ωB97M(2) and 0.32 (2.1%) in CCSD(T) (on the 1 that gave a value). No scored case had Rh or Ir. The double hybrid ωB97M(2) can break down on Ni and Co complexes: it gives 4.0 eV for Ni(CO)4 → Ni + 4 CO, over twice CCSD(T)'s 1.9. No scored case had Co.", "enthalpy_at_25_°C_eV": {"ωB97M-V": 3.18, "ωB97M(2)": 3.14}}}, "doses": [{"dose": "Co(Me-amd)2", "sum": "Co(Me-amd)2(g) + 2 Si* → CoSi2(s) + 2 CH3CHNCH3(g) + 2 HCN(g) + H2(g)", "steps": [{"step": "Co(Me-amd)2(g) → Co(Me-amd)2*", "rev-vdW-DF2": [-3.51, 0.0, 3.7, 3.7, 3.7], "r²SCAN+rVV10": [-3.77, 0.0, 3.7, 3.7, 3.7], "optB88-vdW": [-3.5, 0.0, 3.7, 3.7, 3.7], "RPBE": [-0.51, 0.0, -3.4, -4.2, -4.7]}, {"step": "Co(Me-amd)2* → Co(Me-amd)* + Me-amd*", "note": "Its top is the highest of several saddles.", "rev-vdW-DF2": [-2.48, 0.5, 7.1, 8.0, 8.7], "r²SCAN+rVV10": [-2.49, 0.63, 5.7, 6.9, 7.7], "optB88-vdW": [-2.38, 0.57, 6.4, 7.4, 8.2], "RPBE": [-3.14, 0.63, 5.7, 6.8, 7.7], "bonds_at_the_saddle": "Co–N 1.96 Å", "log10_prefactor": 12.4}, {"step": "Co(Me-amd)* → Co* + Me-amd*", "rev-vdW-DF2": [-0.48, 0.48, 7.7, 8.6, 9.2], "r²SCAN+rVV10": [-0.48, 0.48, 7.8, 8.6, 9.2], "optB88-vdW": [-0.5, 0.49, 7.7, 8.6, 9.2], "RPBE": [-0.55, 0.59, 6.6, 7.7, 8.4], "bonds_at_the_saddle": "Co–N 2.36 Å", "log10_prefactor": 12.8}, {"step": "Me-amd* → CH3CNCH3* + CH3N*", "times": "2", "rev-vdW-DF2": [-0.64, 0.71, 5.5, 6.7, 7.5], "r²SCAN+rVV10": [-0.71, 0.72, 5.4, 6.6, 7.4], "optB88-vdW": [-0.73, 0.75, 5.1, 6.4, 7.3], "RPBE": [-0.65, 1.02, 2.2, 4.0, 5.2], "bonds_at_the_saddle": "C–N 1.80 Å", "log10_prefactor": 12.9}, {"step": "CH3N* → CH2N* + H*", "times": "2", "rev-vdW-DF2": [0.74, 1.23, 0.5, 2.5, 3.9], "r²SCAN+rVV10": [0.7, 1.28, -0.1, 2.0, 3.5], "optB88-vdW": [0.77, 1.26, 0.1, 2.2, 3.6], "RPBE": [0.79, 1.41, -1.4, 0.9, 2.5], "bonds_at_the_saddle": "C–H 1.68 Å", "log10_prefactor": 13.3}, {"step": "CH2N* → HCN* + H*", "times": "2", "rev-vdW-DF2": [0.41, 1.13, 2.2, 4.1, 5.4], "r²SCAN+rVV10": [0.16, 1.13, 2.2, 4.1, 5.4], "optB88-vdW": [0.5, 1.18, 1.7, 3.6, 5.0], "RPBE": [0.56, 1.18, 1.7, 3.7, 5.0], "bonds_at_the_saddle": "C–H 1.62 Å", "log10_prefactor": 14.1}, {"step": "CH3CNCH3* + H* → CH3CHNCH3*", "times": "2", "rev-vdW-DF2": [0.12, 0.47, 8.0, 8.8, 9.4], "r²SCAN+rVV10": [0.23, 0.6, 6.6, 7.7, 8.4], "optB88-vdW": [0.08, 0.46, 8.1, 8.9, 9.5], "RPBE": [0.12, 0.45, 8.2, 9.0, 9.5], "bonds_at_the_saddle": "C–H 1.50 Å", "log10_prefactor": 13.0}, {"step": "CH3CHNCH3* → CH3CHNCH3(g)", "times": "2", "rev-vdW-DF2": [1.66, 1.66, 1.1, 4.0, 6.0], "r²SCAN+rVV10": [1.87, 1.87, -1.1, 2.2, 4.4], "optB88-vdW": [1.74, 1.74, 0.2, 3.3, 5.4], "RPBE": [0.61, 0.61, 12.3, 13.1, 13.1], "log10_prefactor": 18.6}, {"step": "HCN* → HCN(g)", "times": "2", "rev-vdW-DF2": [1.46, 1.46, 2.2, 4.8, 6.6], "r²SCAN+rVV10": [1.75, 1.75, -0.9, 2.2, 4.4], "optB88-vdW": [1.39, 1.39, 3.0, 5.4, 7.1], "RPBE": [0.78, 0.78, 9.4, 10.7, 11.7], "log10_prefactor": 17.6}, {"step": "2 H* → H2*", "rev-vdW-DF2": [0.13, 0.34, 10.7, 11.4, 11.8], "r²SCAN+rVV10": [0.29, 0.49, 9.2, 10.1, 10.7], "optB88-vdW": [0.09, 0.34, 10.7, 11.4, 11.8], "RPBE": [0.07, 0.31, 11.1, 11.7, 12.1], "bonds_at_the_saddle": "H–H 1.38 Å", "log10_prefactor": 14.4}, {"step": "H2* → H2(g)", "rev-vdW-DF2": [0.39, 0.39, 11.3, 11.8, 12.2], "r²SCAN+rVV10": [0.52, 0.52, 9.9, 10.7, 11.2], "optB88-vdW": [0.36, 0.36, 11.6, 12.1, 12.4], "RPBE": [0.22, 0.22, 13.0, 13.1, 13.1], "log10_prefactor": 15.3}, {"step": "Co* → Co(s)", "reaction_energy_eV": {"rev-vdW-DF2": 1.18, "r²SCAN+rVV10": 1.08, "optB88-vdW": 1.07, "RPBE": 1.26}}, {"step": "Co(s) + Si* → CoSi(s)", "reaction_energy_eV": {"rev-vdW-DF2": -1.18, "r²SCAN+rVV10": -0.94, "optB88-vdW": -1.02, "RPBE": -1.03}}, {"step": "CoSi(s) + Si* → CoSi2(s)", "reaction_energy_eV": {"rev-vdW-DF2": -0.18, "r²SCAN+rVV10": -0.16, "optB88-vdW": -0.19, "RPBE": -0.08}}]}, {"dose": "SiH3N(CH3)2", "sum": "2 SiH3N(CH3)2(g) → 2 CH3NCH2(g) + 4 H2(g) + 2 Si*", "steps": [{"step": "SiH3N(CH3)2(g) → SiH3N(CH3)2*", "times": "2", "rev-vdW-DF2": [-0.93, 0.0, 5.0, 4.9, 4.9], "r²SCAN+rVV10": [-1.09, 0.0, 5.0, 4.9, 4.9], "optB88-vdW": [-0.97, 0.0, 5.0, 4.9, 4.9], "RPBE": [0.11, 0.11, -2.1, -1.7, -1.3]}, {"step": "SiH3N(CH3)2* → SiH2N(CH3)2* + H*, with no saddle by assumption", "times": "2", "note": "Many starts of SiH3N(CH3)2* fell apart as they relaxed on the learned potential PET-MAD, so the simulation lets it split and rejoin with no saddle, beside any path that has one. DFT didn't test that.", "reaction_energy_eV": {"rev-vdW-DF2": -0.78, "r²SCAN+rVV10": -0.95, "optB88-vdW": -0.68, "RPBE": -0.63}}, {"step": "SiH2N(CH3)2* → SiHN(CH3)2* + H*", "times": "2", "rev-vdW-DF2": [0.04, 0.11, 13.0, 13.1, 13.1], "r²SCAN+rVV10": [-0.06, 0.08, 13.0, 13.1, 13.1], "optB88-vdW": [0.09, 0.15, 13.0, 13.1, 13.1], "RPBE": [-0.33, 0.0, 13.0, 13.1, 13.1], "bonds_at_the_saddle": "Si–H 2.18 Å", "log10_prefactor": 14.0}, {"step": "SiHN(CH3)2* → SiN(CH3)2* + H*", "times": "2", "rev-vdW-DF2": [-0.36, 0.18, 11.6, 11.8, 12.0], "r²SCAN+rVV10": [-0.58, 0.03, 13.0, 13.1, 13.1], "optB88-vdW": [-0.2, 0.25, 10.8, 11.2, 11.5], "RPBE": [-0.34, 0.08, 12.7, 12.8, 12.8], "bonds_at_the_saddle": "Si–H 2.28 Å", "log10_prefactor": 13.5}, {"step": "SiN(CH3)2* → N(CH3)2* + Si*", "times": "2", "rev-vdW-DF2": [0.08, 1.02, 0.7, 2.6, 3.9], "r²SCAN+rVV10": [0.09, 1.17, -0.9, 1.3, 2.8], "optB88-vdW": [-0.02, 0.94, 1.5, 3.3, 4.5], "RPBE": [0.49, 1.4, -3.3, -0.7, 1.1], "bonds_at_the_saddle": "N–Si 2.41 Å", "log10_prefactor": 11.6}, {"step": "N(CH3)2* → CH3NCH2* + H*", "times": "2", "rev-vdW-DF2": [0.29, 1.18, 1.3, 3.3, 4.7], "r²SCAN+rVV10": [0.25, 1.14, 1.8, 3.7, 5.0], "optB88-vdW": [0.23, 1.27, 0.3, 2.5, 4.0], "RPBE": [0.12, 1.19, 1.3, 3.2, 4.6], "bonds_at_the_saddle": "C–H 1.58 Å", "log10_prefactor": 13.7}, {"step": "CH3NCH2* → CH3NCH2(g)", "times": "2", "rev-vdW-DF2": [1.89, 1.89, -1.8, 1.5, 3.9], "r²SCAN+rVV10": [2.09, 2.09, -3.9, -0.2, 2.4], "optB88-vdW": [1.98, 1.98, -2.7, 0.8, 3.2], "RPBE": [1.13, 1.13, 6.4, 8.3, 9.6], "log10_prefactor": 18.2}, {"step": "2 H* → H2*", "times": "4", "values": "as above"}, {"step": "H2* → H2(g)", "times": "4", "values": "as above"}]}]}, "competing_reactions": {"fastest_steps_of_each_reactant_and_ligand": {"Co(Me-amd)2*": [{"step": "Co(Me-amd)2* → Co(Me-amd)* + Me-amd*", "values": "as above"}, {"step": "Co(Me-amd)2* → Co(CH3NC(CH3)NCH2)(Me-amd)* + H*", "rev-vdW-DF2": [-0.41, 0.98, 3.7, 5.3, 6.5], "r²SCAN+rVV10": [-0.5, 0.92, 4.4, 5.9, 7.0], "optB88-vdW": [-0.39, 1.15, 1.9, 3.9, 5.3], "RPBE": [-0.8, 1.04, 3.1, 4.8, 6.1], "bonds_at_the_saddle": "C–H 1.47 Å", "log10_prefactor": 14.0}, {"step": "Co(Me-amd)2* + H* → Co(Me-amd)* + HMe-amd*", "note": "Its top is the highest of several saddles.", "rev-vdW-DF2": [-2.24, 1.08, 2.1, 4.1, 5.5], "r²SCAN+rVV10": [-2.14, 1.28, 0.0, 2.3, 4.0], "optB88-vdW": [-2.19, 1.12, 1.7, 3.7, 5.2], "RPBE": [-2.82, 1.01, 2.8, 4.7, 6.0], "bonds_at_the_saddle": "Co–N 1.92 Å, N–H 1.41 Å", "log10_prefactor": 13.6}, {"step": "Co(Me-amd)2* → Co(Me-amd)2(g)", "rev-vdW-DF2": [3.51, 3.51, -11.8, -5.4, -1.0], "r²SCAN+rVV10": [3.77, 3.77, -14.6, -7.7, -2.9], "optB88-vdW": [3.5, 3.5, -11.7, -5.3, -0.9], "RPBE": [0.51, 0.51, 13.0, 13.1, 13.1], "log10_prefactor": 25.5}], "SiH3N(CH3)2*": [{"step": "SiH3N(CH3)2* → SiH2N(CH3)2* + H*, with no saddle by assumption", "values": "as above"}, {"step": "SiH3N(CH3)2* → SiH2N(CH3)2* + H*", "note": "Its top is the highest of several saddles.", "rev-vdW-DF2": [-0.78, 0.11, 11.1, 11.3, 11.4], "r²SCAN+rVV10": [-0.95, 0.19, 10.2, 10.5, 10.8], "optB88-vdW": [-0.68, 0.08, 11.4, 11.5, 11.6], "RPBE": [-0.63, 0.07, 11.6, 11.7, 11.7], "bonds_at_the_saddle": "Si–H 1.52 Å", "log10_prefactor": 12.3}, {"step": "SiH3N(CH3)2* → SiH3N(CH3)2(g)", "rev-vdW-DF2": [0.93, 0.93, 9.0, 10.5, 11.5], "r²SCAN+rVV10": [1.09, 1.09, 7.3, 9.1, 10.3], "optB88-vdW": [0.97, 0.97, 8.5, 10.1, 11.2], "RPBE": [-0.11, 0.0, 13.0, 13.1, 13.1], "log10_prefactor": 18.7}], "Me-amd*": [{"step": "Me-amd* → CH3CNCH3* + CH3N*", "values": "as above"}, {"step": "Me-amd* → CH3NC(CH3)NCH2* + H*", "rev-vdW-DF2": [-0.16, 0.96, 3.7, 5.2, 6.3], "r²SCAN+rVV10": [-0.31, 0.91, 4.3, 5.7, 6.7], "optB88-vdW": [-0.14, 1.04, 2.9, 4.6, 5.7], "RPBE": [-0.05, 1.08, 2.5, 4.2, 5.4], "bonds_at_the_saddle": "C–H 1.56 Å", "log10_prefactor": 13.7}]}, "the_precursor_alone": {"about": "One dose and purge of the precursor on the clean face at 400 °C, in rev-vdW-DF2's simulation.", "gases_given_off_less_taken_up_per_nm2": {"H2(g)": 21, "HCN(g)": 10, "C2H2(g)": 4.0, "Co(Me-amd)2(g)": -3.6, "CH3CHNCH3(g)": 0.11}, "left_on_each_nm2": {"Si*": 5.1, "CHCN*": 4.1, "Co*": 4.0, "C2*": 1.1, "N*": 0.065}, "one_of_its_routes": "Co(Me-amd)2(g) → Co* + C2H2(g) + 2 CHCN* + 2 HCN(g) + 6 H2(g)", "steps": [{"step": "Co(Me-amd)2(g) → Co(Me-amd)2*", "values": "as above"}, {"step": "Co(Me-amd)2* → Co(Me-amd)* + Me-amd*", "values": "as above"}, {"step": "Co(Me-amd)* → Co(CH3NC(CH3)NCH2)* + H*", "rev-vdW-DF2": [0.05, 0.8, 5.6, 6.9, 7.8], "r²SCAN+rVV10": [-0.08, 0.77, 6.0, 7.2, 8.0], "optB88-vdW": [0.08, 0.88, 4.8, 6.2, 7.2], "RPBE": [0.21, 0.88, 4.9, 6.3, 7.2], "bonds_at_the_saddle": "C–H 1.61 Å", "log10_prefactor": 14.0}, {"step": "Co(CH3NC(CH3)NCH2)* → Co* + CH3NC(CH3)NCH2*", "rev-vdW-DF2": [-0.69, 0.28, 10.5, 11.0, 11.3], "r²SCAN+rVV10": [-0.72, 0.27, 10.6, 11.0, 11.4], "optB88-vdW": [-0.71, 0.34, 9.9, 10.5, 10.9], "RPBE": [-0.81, 0.23, 11.0, 11.4, 11.7], "bonds_at_the_saddle": "Co–C 2.19 Å", "log10_prefactor": 13.4}, {"step": "CH3NC(CH3)NCH2* → CH3NC(CH3)NCH* + H*", "rev-vdW-DF2": [0.51, 0.9, 5.1, 6.5, 7.5], "r²SCAN+rVV10": [0.47, 0.87, 5.4, 6.8, 7.7], "optB88-vdW": [0.52, 0.99, 4.2, 5.7, 6.9], "RPBE": [0.68, 1.03, 3.7, 5.4, 6.6], "bonds_at_the_saddle": "C–H 1.69 Å", "log10_prefactor": 14.4}, {"step": "Me-amd* → CH3CNCH3* + CH3N*", "values": "as above"}, {"step": "CH3NC(CH3)NCH* → CH3CNCH* + CH3N*", "rev-vdW-DF2": [-0.24, 0.86, 4.4, 5.9, 6.9], "r²SCAN+rVV10": [-0.44, 0.81, 4.9, 6.3, 7.3], "optB88-vdW": [-0.2, 0.95, 3.5, 5.1, 6.3], "RPBE": [-0.31, 1.11, 1.7, 3.7, 5.0], "bonds_at_the_saddle": "C–N 2.01 Å", "log10_prefactor": 13.5}, {"step": "CH3CNCH3* → CH3CNCH2* + H*", "rev-vdW-DF2": [0.4, 1.13, 1.8, 3.7, 5.0], "r²SCAN+rVV10": [0.26, 1.1, 2.1, 3.9, 5.2], "optB88-vdW": [0.48, 1.23, 0.7, 2.8, 4.2], "RPBE": [0.57, 1.31, -0.2, 2.0, 3.6], "bonds_at_the_saddle": "C–H 1.58 Å", "log10_prefactor": 13.6}, {"step": "CH3CNCH2* → CH3CNCH* + H*", "rev-vdW-DF2": [0.36, 0.89, 5.0, 6.4, 7.5], "r²SCAN+rVV10": [0.16, 0.89, 5.0, 6.5, 7.5], "optB88-vdW": [0.43, 1.0, 3.9, 5.5, 6.6], "RPBE": [0.4, 1.08, 3.0, 4.8, 6.1], "bonds_at_the_saddle": "C–H 1.71 Å", "log10_prefactor": 14.3}, {"step": "CH3CNCH* → CH2CNCH* + H*", "times": "2", "rev-vdW-DF2": [0.28, 0.63, 7.3, 8.2, 8.9], "r²SCAN+rVV10": [0.24, 0.66, 7.0, 8.0, 8.7], "optB88-vdW": [0.33, 0.74, 6.1, 7.3, 8.1], "RPBE": [0.56, 0.92, 4.2, 5.7, 6.7], "bonds_at_the_saddle": "C–H 1.58 Å", "log10_prefactor": 13.8}, {"step": "CH2CNCH* → CH2CN* + CH*", "times": "2", "rev-vdW-DF2": [-0.04, 1.17, 1.3, 3.4, 4.9], "r²SCAN+rVV10": [-0.05, 1.26, 0.4, 2.6, 4.2], "optB88-vdW": [-0.16, 1.05, 2.5, 4.4, 5.8], "RPBE": [-0.16, 1.05, 2.5, 4.4, 5.8], "bonds_at_the_saddle": "C–N 2.25 Å", "log10_prefactor": 13.7}, {"step": "CH2CN* → CHCN* + H*", "times": "2", "rev-vdW-DF2": [0.22, 0.67, 7.5, 8.5, 9.2], "r²SCAN+rVV10": [-0.17, 0.48, 9.5, 10.2, 10.7], "optB88-vdW": [0.36, 0.86, 5.5, 6.8, 7.8], "RPBE": [0.29, 0.81, 6.0, 7.3, 8.2], "bonds_at_the_saddle": "C–H 1.75 Å", "log10_prefactor": 14.4}, {"step": "CH3N* → CH2N* + H*", "times": "2", "values": "as above"}, {"step": "CH2N* → HCN* + H*", "times": "2", "values": "as above"}, {"step": "HCN* → HCN(g)", "times": "2", "values": "as above"}, {"step": "2 CH* → C2H2*", "rev-vdW-DF2": [-0.26, 1.56, -3.1, -0.2, 1.8], "r²SCAN+rVV10": [-0.06, 1.95, -7.2, -3.6, -1.1], "optB88-vdW": [-0.27, 1.45, -2.0, 0.7, 2.6], "RPBE": [-0.19, 1.65, -4.1, -1.0, 1.1], "bonds_at_the_saddle": "C–C 2.54 Å", "log10_prefactor": 13.5}, {"step": "C2H2* → C2H2(g)", "rev-vdW-DF2": [2.65, 2.65, -10.1, -5.3, -2.0], "r²SCAN+rVV10": [3.03, 3.03, -14.1, -8.6, -4.8], "optB88-vdW": [2.56, 2.56, -9.1, -4.5, -1.3], "RPBE": [2.01, 2.01, -3.2, 0.3, 2.8], "log10_prefactor": 18.0}, {"step": "2 H* → H2*", "times": "6", "values": "as above"}, {"step": "H2* → H2(g)", "times": "6", "values": "as above"}]}, "by_thermodynamics": {"about": "Each reactant's most favourable overall reaction by itself or with the film, whatever its rate, among the calculated solids and this network's gases, by rev-vdW-DF2's free energy at 300 °C.", "Co(Me-amd)2": {"reaction": "12 CoSi2(s) + Co(Me-amd)2(g) → Si3N4(s) + 13 CoSi(s) + 8 SiC(s) + 9 H2(g)", "electronic energy, and free energy at 200, 300 and 400 °C with each gas at 1 bar, in eV": {"rev-vdW-DF2": [-10.96, -15.92, -16.57, -17.21], "r²SCAN+rVV10": [-11.09, -16.06, -16.7, -17.34], "optB88-vdW": [-11.5, -16.46, -17.11, -17.75], "RPBE": [-7.06, -12.03, -12.67, -13.31]}, "agreement": "The functionals agree on the sign at 300 °C, where they differ by up to 4.44 eV, or 28% of its mean size."}, "SiH3N(CH3)2": {"reaction": "7/4 CoSi2(s) + SiH3N(CH3)2(g) → 1/4 Si3N4(s) + 7/4 CoSi(s) + 2 SiC(s) + 9/2 H2(g)", "electronic energy, and free energy at 200, 300 and 400 °C with each gas at 1 bar, in eV": {"rev-vdW-DF2": [-1.85, -4.07, -4.39, -4.71], "r²SCAN+rVV10": [-1.9, -4.12, -4.44, -4.76], "optB88-vdW": [-1.97, -4.19, -4.51, -4.83], "RPBE": [-0.74, -2.96, -3.28, -3.61]}, "agreement": "The functionals agree on the sign at 300 °C, where they differ by up to 1.23 eV, or 30% of its mean size."}}, "decomposition_in_the_gas": {"method": "Single points in Gaussian bases in our DFT code, on PBE0-D3(BJ) structures, for the single steps that a search with the learned potential OrbMol-v2 found likeliest. Saddles have transition-state theory's rates, and bonds that break without one a ceiling, from rejoining at every collision. The rates are for 10 Pa of the vapour in 100 Pa of N2, and are forward ones alone, so less is lost where the products rejoin. Surfaces, chains and routes of several steps aren't counted, and can be far faster. Against 5 measured rates of silanes' and aluminium alkyls' eliminations at high pressure, the rates were off by a mean factor of 18.1 in ωB97M-V, 19.8 in PBE0-D3(BJ) and 86.0 in r²SCAN-D4. As free-energy barriers, in ωB97M-V, 8 differences between them of over 0.2 eV (0.68 on average) were 29% off, and 100% had the right sign. So ωB97M-V missed our pass mark (tenfold, with differences under 50% off and 85% right in sign). No transition metal's rate was checked, nor the slowing at low pressure. These rates aren't in the simulation.", "Co(Me-amd)2": {"fastest_at_400_°C": "Co(Me-amd)2 → CoH(Me-amd) + CH3NC(CH3)NCH2", "log10 of a ceiling on the calculated channels' forward rate per second at 200, 300 and 400 °C": {"ωB97M-V": [-8.4, -3.3, 0.2], "PBE0-D3(BJ)": [-9.8, -4.4, -0.7], "r²SCAN-D4": [-8.3, -3.6, -0.1], "ωB97M(2)": [-9.2, -4.0, -0.3]}}, "SiH3N(CH3)2": {"fastest_at_400_°C": "SiH3N(CH3)2 → SiHN(CH3)2 + H2", "log10 of the calculated channels' forward rate per second at 200, 300 and 400 °C": {"ωB97M-V": [-14.8, -9.8, -6.3], "PBE0-D3(BJ)": [-13.4, -8.7, -5.3], "r²SCAN-D4": [-12.9, -8.3, -4.9], "ωB97M(2)": [-15.8, -10.6, -7.0], "CCSD(T)": [-15.0, -10.0, -6.5]}}}}, "simulated_growth": {"about": "Simulated every 25 °C. Growth is the metal's atoms a nm² in the last cycle, and counts from 0.15. It's unlimited, as in chemical vapour deposition, if it's over 30 or if a dose of the precursor by itself still deposits over a quarter as much after 200 to 1,900 s of it, on the shared steps, which lack any traps or routes that this cycle's add. That deposit may then still be changing, by tenfold or more. What one reactant deposits otherwise is named at about that share, and etching is a net loss of the metal. Such rates assume an endless supply of gas. Self-limited growth needn't be saturated, since the cycle may clear the residues that stop a reactant by itself. A window is where growth is self-limited, the metal's share of the deposit is within 9 at.% of the film's, the precursor doesn't go on depositing with its residues, and no foreign solid is named. One is named only if it's favoured at the end of every dose (in unlimited growth, of the precursor's), among the elements and the incomplete set of compounds, nearly all binary, that were calculated. The face also has to hold over one atom a nm² of each of its foreign elements, even if only in whole ligands, so a solid may be favoured within a window too. Of several, the one that gains most for each of its atoms is named, though another may be more stable. Wherever growth passed those tests as self-limited, up to five cycles were also run with the precursor's dose 100 times as long, and likewise with that of any co-reactant with Al or Zn. The precursor's part of a deposit is its metal, and that co-reactant's is all the rest. Unless that part was then under 4.5 atoms a nm², or under 7.5 times the usual growth, whole runs followed with the dose 10 and 100 times as long, and one that swings gives its mean. A rise from one length to the next is steep if each usual dose's length adds over 0.15 atoms a nm², and over a quarter of the usual growth. Growth doesn't count as self-limited where that part passes 45 atoms a nm² (80 for the precursor on a metal, with a co-reactant of Si or B, or with one of Al or Zn where the precursor alone deposits under 0.15) with or after a steep rise, even if it then levels off. Where the hundredfold dose gave under 45, but over 13.5 and over 22.5 times the usual growth, a dose 1,000 times as long was run too, which counts only if its own rise is steep. All those runs start from the clean face, which a longer dose can poison sooner, so a rise can be missed. The amounts are given up to 400 °C, and not for the further runs. All four functionals put every checked deposition from a halide, a carbonyl or RuO4 too far uphill, by about half of its enthalpy's mean size, so a lack of growth, or etching, may be false even where they agree.", "doubt": "The precursor's carbon has no sink in the model's main runs, so any that stays shuts the face, and limits the growth by assumption. A lack of deposition by the precursor alone, or a window's upper end, is therefore no sign that it's stable. In the other limit, if its carbon can also become graphite with no barrier, which may be too easy, the precursor alone first goes on depositing at 350 °C in rev-vdW-DF2. Only bare C atoms and chains become graphite, so any other fragments can jam the face, and delay that by over 100 K. Each functional takes free Co(Me-amd)2 at its own lowest spin, with 1 unpaired electron in rev-vdW-DF2, but 3 in r²SCAN+rVV10. On the face they all began from rev-vdW-DF2's spin, so one that favours another may bind it too weakly, by up to several tenths of an eV.", "rev-vdW-DF2": {"outcomes": {"50 to 650 °C": "no growth of CoSi2, with solid C favoured"}, "°C": [100, 150, 200, 250, 300, 350, 400], "Co in a cycle": [0.017, 0.0066, 0, 0, 0, 0.02, 0], "Si in a cycle": [0.033, 0.013, 0, 0, 0.0086, 0.04, 0], "Co from the precursor alone, with no sink for its carbon": [0, 0, 0, 0, 0, 0.021, 0], "Co from the precursor alone, if its residues can form solids, and its carbon graphite, with no barrier": [0, 0, 0, 0, 0, 2.0, 3.4], "still_changing_in_the_last_cycle": "100 to 125, 175 and 350 °C", "earlier_cycles_that_did_grow_where_the_last_doesn't,_if_ten_or_more": {"125 °C": 12}, "C left in broken ligands by its first dose": [22, 21, 23, 23, 23, 22, 10], "at_400_°C_where_the_cycles_give_no_growth": {"left_on_each_nm2": {"Si*": 15, "C2*": 6.5}, "most_limiting_step": "The face is still slowly filling with C, of which the doses remove less than they bring."}}, "r²SCAN+rVV10": {"outcomes": {"50 °C": "no growth of CoSi2, with solid Si3N4 favoured", "75 to 650 °C": "no growth of CoSi2, with solid C favoured"}, "°C": [100, 150, 200, 250, 300, 350, 400], "Co in a cycle": [0.0056, 0, 0, 0, 0, 0, 0], "Si in a cycle": [0.013, 0, 0, 0, 0, 0, 0.0089], "Co from the precursor alone, with no sink for its carbon": [0, 0.0098, 0, 0, 0, 0, 0], "Co from the precursor alone, if its residues can form solids, and its carbon graphite, with no barrier": [0, 0.0098, 0, 0, 0, 0, 0.0099], "still_changing_in_the_last_cycle": "125 °C", "earlier_cycles_that_did_grow_where_the_last_doesn't,_if_ten_or_more": {"150 °C": 14}, "C left in broken ligands by its first dose": [26, 24, 21, 24, 22, 20, 17], "at_400_°C_where_the_cycles_give_no_growth": {"left_on_each_nm2": {"Si*": 15, "C2*": 4.4, "CHCN*": 1.3}, "most_limiting_step": "None was confirmed. Making CN* + H* → HCN* ten times faster both ways raises the growth a few cycles later from 0.0041 to 0.013, the most of 28 tried that pile up no residue, but that gain fades. Over the last 20 of 200 more cycles the mean growth is 0.0002 with that haste, and 0.00041 without. No other step was followed so long."}}, "optB88-vdW": {"outcomes": {"50 to 650 °C": "no growth of CoSi2, with solid C favoured"}, "°C": [100, 150, 200, 250, 300, 350, 400], "Co in a cycle": [0.03, 0.013, 0, 0, 0.019, 0, 0], "Si in a cycle": [0.06, 0.026, 0, 0, 0.039, 0.0052, 0], "Co from the precursor alone, with no sink for its carbon": [0.0058, 0.022, 0, 0, 0, 0.015, 0], "Co from the precursor alone, if its residues can form solids, and its carbon graphite, with no barrier": [0.0058, 0.022, 0, 0, 0.0051, 3.0, 5.6], "still_changing_in_the_last_cycle": "100 to 175 and 325 to 350 °C", "earlier_cycles_that_did_grow_where_the_last_doesn't,_if_ten_or_more": {"125 °C": 11, "350 °C": 14}, "C left in broken ligands by its first dose": [23, 22, 20, 22, 23, 18, 6.2], "at_400_°C_where_the_cycles_give_no_growth": {"left_on_each_nm2": {"Si*": 15, "C2*": 6.5}, "most_limiting_step": "The face is still slowly filling with C, of which the doses remove less than they bring."}}, "RPBE": {"outcomes": {"50 °C": "no growth of CoSi2", "75 °C": "no growth of CoSi2, with solid SiC favoured", "100 °C": "no growth of CoSi2, with solid Si3N4 favoured", "125 to 200 °C": "no growth of CoSi2, with solid C favoured", "225 °C": "no growth of CoSi2", "250 to 425 °C": "no growth of CoSi2, with solid C favoured", "450 to 650 °C": "no growth of CoSi2"}, "°C": [100, 150, 200, 250, 300, 350, 400], "Co in a cycle": [0.045, 0, 0.0072, 0, 0, 0, 0], "Si in a cycle": [0.091, 0, 0.014, 0.0074, 0.006, 0.0057, 0.0056], "Co from the precursor alone, with no sink for its carbon": [0, 0, 0, 0, 0, 0, "etches all within reach"], "Co from the precursor alone, if its residues can form solids, and its carbon graphite, with no barrier": [0, 0, 0, 0, 0, 0, 0], "still_changing_in_the_last_cycle": "75 to 100 and 200 to 250 °C", "C left in broken ligands by its first dose": [0, 0, 0, 0, 0, 0, 0], "at_400_°C_where_the_cycles_give_no_growth": {"left_on_each_nm2": {"Si*": 15, "Co*": 1.9, "C2*": 0.66}, "most_limiting_step": "None was confirmed. Making SiH3N(CH3)2* → SiH2N(CH3)2* + H* ten times faster both ways raises the growth a few cycles later from 0.0026 to 0.016, the most of 12 tried that pile up no residue, but that gain fades. Over the last 20 of 200 more cycles the mean growth is 0.0013 with that haste, and 0.00098 without. No other step was followed so long."}}, "rev-vdW-DF2, if every adsorbate crowds every other": {"50 °C": "no growth of CoSi2, with solid Si3N4 favoured", "75 to 300 °C": "no growth of CoSi2, with solid C favoured", "325 to 350 °C": "self-limited growth, with solid C favoured", "375 to 650 °C": "no growth of CoSi2"}}, "one_simulated_cycle": {"about": "Cycle 100 of rev-vdW-DF2's simulation at 400 °C, on each nm². Only the largest amounts are given.", "doses": [{"dose": "Co(Me-amd)2", "gases_given_off_less_taken_up": {}, "left_after_its_purge": {"Si*": 15, "C2*": 6.5}, "change_in_solids": {}}, {"dose": "SiH3N(CH3)2", "gases_given_off_less_taken_up": {}, "left_after_its_purge": {"Si*": 15, "C2*": 6.5}, "change_in_solids": {}}]}, "simulated_window_up_to_400_°C": {"rev-vdW-DF2": "none", "r²SCAN+rVV10": "none", "optB88-vdW": "none", "RPBE": "none", "agreement": "No functional has one.", "rev-vdW-DF2, if every adsorbate crowds every other": "none"}}